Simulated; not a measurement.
{"series": "Permittivity and gap: rutile TiO₂ with n times 2 Al for Ti and 1 O vacancy, in the lowest arrangement found, as a (101) film at +1% biaxial strain", "what_changes": "the share", "about": "These values are gathered from the members' own records, and the series may have further members that aren't given here. A pair of members is compared in the methods that have both. The methods disagree on it if two put it in opposite orders, each by more than any stated margin, and it's otherwise too close to tell if one is within that margin. Signs are counted likewise. A percentage is null where the mean size is within the margin. Agreement between methods doesn't show that they're right.", "quantities": [{"quantity": "1000 over the static permittivity normal to the film", "methods_and_checks": [{"for": ["n = 0"], "about": "DFT in VASP at 0 K, in small ordered cells, from structures that the learned potential PET-MAD proposed. Each functional has its own relaxations. A ferroelectric cell's permittivity is that of one frozen domain. So a dopant or strain that makes it more polar can lower it here, and yet raise it at room temperature, by bringing the Curie point nearer. No such permittivity has a check against measurements. Of the checks against measurements that bear on such cells, r²SCAN+rVV10 passed 1 and missed 3, as the members' records say. Undoped rutile TiO₂ is much too soft here. Its permittivity in r²SCAN+rVV10 is about 270 along a and 440 along c, against a measured 90 and 167 at room temperature, and 115 and 251 at 4 K (Samara and Peercy). So it probably turns polar too readily with strain or dopants. In PBEsol even the stress-free crystal distorts, by its vibration at (½, ½, ¼), which the real one doesn't."}, {"for": ["n = 1 in 16 formula units, Ti₁₄Al₂O₃₁", "n = 1 in 8 formula units, Ti₆Al₂O₁₅"], "about": "DFT in VASP at 0 K, in small ordered cells, from structures that the learned potential PET-MAD proposed. Each functional has its own relaxations. A ferroelectric cell's permittivity is that of one frozen domain. So a dopant or strain that makes it more polar can lower it here, and yet raise it at room temperature, by bringing the Curie point nearer. No such permittivity has a check against measurements. Of the checks against measurements that bear on such cells, r²SCAN+rVV10 passed 1 and missed 4, as the members' records say. It missed the check of changes with doping and alloying. A doped cell is one arrangement in one shape of cell, either of which can decide the sign of a change. Undoped rutile TiO₂ is much too soft here. Its permittivity in r²SCAN+rVV10 is about 270 along a and 440 along c, against a measured 90 and 167 at room temperature, and 115 and 251 at 4 K (Samara and Peercy). So it probably turns polar too readily with strain or dopants. In PBEsol even the stress-free crystal distorts, by its vibration at (½, ½, ¼), which the real one doesn't."}], "members": [{"member": "n = 0", "note": "Its own record lists a doubt.", "r²SCAN+rVV10": 2.9, "PBEsol": 2.3, "LDA": 2.5}, {"member": "n = 1 in 16 formula units, Ti₁₄Al₂O₃₁", "note": "Its own record lists a doubt."}, {"member": "n = 1 in 8 formula units, Ti₆Al₂O₁₅", "note": "As the cell repeats, its added Al atoms form endless sheets of sites under 4.7 Å apart. By formal charges, its ions' shifts give a polarisation in µC/cm² of 13.8 in r²SCAN+rVV10, 15 in PBEsol and 12.7 in the LDA.", "r²SCAN+rVV10": 16.6, "PBEsol": 14.4, "LDA": 16.6}]}, {"quantity": "1000 over the mean static permittivity", "methods_and_checks": [{"for": ["n = 0"], "about": "DFT in VASP at 0 K, in small ordered cells, from structures that the learned potential PET-MAD proposed. Each functional has its own relaxations. A ferroelectric cell's permittivity is that of one frozen domain. So a dopant or strain that makes it more polar can lower it here, and yet raise it at room temperature, by bringing the Curie point nearer. No such permittivity has a check against measurements. Of the checks against measurements that bear on such cells, r²SCAN+rVV10 passed 1 and missed 3, as the members' records say. Undoped rutile TiO₂ is much too soft here. Its permittivity in r²SCAN+rVV10 is about 270 along a and 440 along c, against a measured 90 and 167 at room temperature, and 115 and 251 at 4 K (Samara and Peercy). So it probably turns polar too readily with strain or dopants. In PBEsol even the stress-free crystal distorts, by its vibration at (½, ½, ¼), which the real one doesn't."}, {"for": ["n = 1 in 16 formula units, Ti₁₄Al₂O₃₁", "n = 1 in 8 formula units, Ti₆Al₂O₁₅"], "about": "DFT in VASP at 0 K, in small ordered cells, from structures that the learned potential PET-MAD proposed. Each functional has its own relaxations. A ferroelectric cell's permittivity is that of one frozen domain. So a dopant or strain that makes it more polar can lower it here, and yet raise it at room temperature, by bringing the Curie point nearer. No such permittivity has a check against measurements. Of the checks against measurements that bear on such cells, r²SCAN+rVV10 passed 1 and missed 4, as the members' records say. It missed the check of changes with doping and alloying. A doped cell is one arrangement in one shape of cell, either of which can decide the sign of a change. Undoped rutile TiO₂ is much too soft here. Its permittivity in r²SCAN+rVV10 is about 270 along a and 440 along c, against a measured 90 and 167 at room temperature, and 115 and 251 at 4 K (Samara and Peercy). So it probably turns polar too readily with strain or dopants. In PBEsol even the stress-free crystal distorts, by its vibration at (½, ½, ¼), which the real one doesn't."}], "members": [{"member": "n = 0", "note": "Its own record lists a doubt.", "r²SCAN+rVV10": 2.9, "PBEsol": 2.8, "LDA": 2.4}, {"member": "n = 1 in 16 formula units, Ti₁₄Al₂O₃₁", "note": "Its own record lists a doubt.", "r²SCAN+rVV10": 5.0}, {"member": "n = 1 in 8 formula units, Ti₆Al₂O₁₅", "note": "As the cell repeats, its added Al atoms form endless sheets of sites under 4.7 Å apart. By formal charges, its ions' shifts give a polarisation in µC/cm² of 13.8 in r²SCAN+rVV10, 15 in PBEsol and 12.7 in the LDA.", "r²SCAN+rVV10": 23.2, "PBEsol": 21.2, "LDA": 22.7}]}, {"quantity": "the permittivity between fields of ±1 MV/cm normal to the film", "methods_and_checks": [{"for": ["n = 0"], "about": "DFT in VASP at 0 K, in small ordered cells, from structures that the learned potential PET-MAD proposed. Each functional has its own relaxations. Of the checks against measurements that bear on such cells, r²SCAN+rVV10 passed none and missed 1, as the members' records say."}, {"for": ["n = 1 in 16 formula units, Ti₁₄Al₂O₃₁", "n = 1 in 8 formula units, Ti₆Al₂O₁₅"], "about": "DFT in VASP at 0 K, in small ordered cells, from structures that the learned potential PET-MAD proposed. Each functional has its own relaxations. Of the checks against measurements that bear on such cells, r²SCAN+rVV10 passed none and missed 1, as the members' records say. A doped cell is one arrangement in one shape of cell, either of which can decide the sign of a change."}], "members": [{"member": "n = 0", "note": "Its own record lists a doubt.", "r²SCAN+rVV10": 310.0, "PBEsol": 403.0, "LDA": 274.0}, {"member": "n = 1 in 16 formula units, Ti₁₄Al₂O₃₁", "note": "The field switches it in r²SCAN+rVV10 and PBEsol. Its own record lists a doubt."}, {"member": "n = 1 in 8 formula units, Ti₆Al₂O₁₅", "note": "As the cell repeats, its added Al atoms form endless sheets of sites under 4.7 Å apart.", "r²SCAN+rVV10": 59.5, "PBEsol": 68.1, "LDA": 59.3}]}, {"quantity": "the gap, in eV", "methods_and_checks": [{"for": ["n = 0"], "about": "DFT in VASP at 0 K, in small ordered cells, from structures that the learned potential PET-MAD proposed. Each functional has its own relaxations, but for the hybrids and any G₀W₀, which are on the r²SCAN+rVV10 structures. Of the checks against measurements that bear on such cells, HSE06 passed 1 and missed none, as the members' records say."}, {"for": ["n = 1 in 16 formula units, Ti₁₄Al₂O₃₁", "n = 1 in 8 formula units, Ti₆Al₂O₁₅"], "about": "DFT in VASP at 0 K, in small ordered cells, from structures that the learned potential PET-MAD proposed. Each functional has its own relaxations, but for the hybrids and any G₀W₀, which are on the r²SCAN+rVV10 structures. Of the checks against measurements that bear on such cells, HSE06 passed 1 and missed none, as the members' records say. A doped cell is one arrangement in one shape of cell, either of which can decide the sign of a change."}], "members": [{"member": "n = 0", "note": "Its own record lists a doubt.", "r²SCAN+rVV10": 2.22, "PBEsol": 1.9, "LDA": 1.84, "HSE06": 3.41, "dielectric-dependent hybrid": 3.03}, {"member": "n = 1 in 16 formula units, Ti₁₄Al₂O₃₁", "note": "Its own record lists a doubt.", "r²SCAN+rVV10": 2.33, "PBEsol": 2.05, "LDA": 1.92, "HSE06": 3.52, "dielectric-dependent hybrid": 3.34}, {"member": "n = 1 in 8 formula units, Ti₆Al₂O₁₅", "note": "As the cell repeats, its added Al atoms form endless sheets of sites under 4.7 Å apart.", "r²SCAN+rVV10": 2.55, "PBEsol": 2.16, "LDA": 2.12, "HSE06": 3.78, "dielectric-dependent hybrid": 3.78}], "agreement": {"margin": 0.02, "all methods": {"on_each_member's_sign": {"agree": 3, "disagree": 0}, "on_each_pair's_order": {"agree": 3, "disagree": 0}}, "PBEsol against r²SCAN+rVV10": {"on_each_member's_sign": {"agree": 3, "disagree": 0}, "on_each_pair's_order": {"agree": 3, "disagree": 0}, "mean_difference": -0.33, "mean_absolute_difference_as_percent_of_the_mean_size": 13.9, "mean_absolute_difference_in_changes_between_members_as_percent_of_their_mean_size": 33.3}, "LDA against r²SCAN+rVV10": {"on_each_member's_sign": {"agree": 3, "disagree": 0}, "on_each_pair's_order": {"agree": 3, "disagree": 0}, "mean_difference": -0.407, "mean_absolute_difference_as_percent_of_the_mean_size": 17.2, "mean_absolute_difference_in_changes_between_members_as_percent_of_their_mean_size": 15.2}, "HSE06 against r²SCAN+rVV10": {"on_each_member's_sign": {"agree": 3, "disagree": 0}, "on_each_pair's_order": {"agree": 3, "disagree": 0}, "mean_difference": 1.2, "mean_absolute_difference_as_percent_of_the_mean_size": 50.8, "mean_absolute_difference_in_changes_between_members_as_percent_of_their_mean_size": 12.1}, "dielectric-dependent hybrid against r²SCAN+rVV10": {"on_each_member's_sign": {"agree": 3, "disagree": 0}, "on_each_pair's_order": {"agree": 3, "disagree": 0}, "mean_difference": 1.02, "mean_absolute_difference_as_percent_of_the_mean_size": 43.0, "mean_absolute_difference_in_changes_between_members_as_percent_of_their_mean_size": 127.3}}}]}